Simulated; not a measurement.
{"formula": "PtHg2", "space_group": "P4/mmm", "property": "formation and cohesive energy", "units": {"formation energy": "eV per atom", "cohesive energy": "eV per atom"}, "notes": ["The measured volume is a single paper's, mostly at room temperature, and other papers' can differ from it by 1 or 2%.", "These energies are for 0 K, without zero-point motion, and without spin–orbit coupling unless their method names it.", "The starting structure is a measured one from the Crystallography Open Database, with 3 atoms in the primitive cell.", "A method without structure_from relaxed the crystal itself. Its time sums all of its runs on this crystal, with any search of magnetic orders. A method with structure_from starts from that ground state, whose runs its time leaves out, and so does one with relaxed_again_from, which then relaxes the crystal by its own method. Runs on elements and free atoms, which many crystals share, are mostly left out too. Machines differ, so like runs' times can differ severalfold. K-points are counted before symmetry."], "calculated": {"the local density approximation": [{"method": "LDA", "program": "our DFT code", "notes": ["Its PAW files were made for PBE, and in tests two programs' LDA formation energies typically differed by 0.01 eV per atom, and by 0.02 in oxides."], "values": {"formation energy": -0.107}, "volume_above_measured_percent": -0.9, "vCPU_hours": 0.067, "longest_run": "Our DFT code, LDA relaxation (3 atoms, 3,136 k-points, 5 steps): 25 s on 4 vCPUs (AMD EPYC)"}], "GGAs": [{"method": "AM05", "program": "VASP 6.6.1", "values": {"formation energy": -0.11}, "volume_above_measured_percent": 2.3}, {"method": "BLYP", "program": "our DFT code", "values": {"formation energy": 0.143}, "volume_above_measured_percent": 17.8, "vCPU_hours": 0.07, "longest_run": "Our DFT code, BLYP relaxation (3 atoms, 2,816 k-points, 5 steps): 27 s on 4 vCPUs (AMD EPYC)"}, {"method": "PBE", "program": "our DFT code", "values": {"formation energy": -0.069}, "volume_above_measured_percent": 8.4, "vCPU_hours": 0.097, "longest_run": "Our DFT code, PBE relaxation (3 atoms, 2,940 k-points, 5 steps): 44 s on 4 vCPUs (Intel Xeon)"}, {"method": "PBEsol", "program": "our DFT code", "values": {"formation energy": -0.106}, "volume_above_measured_percent": 2.1, "vCPU_hours": 0.063, "longest_run": "Our DFT code, PBEsol relaxation (3 atoms, 3,136 k-points, 5 steps): 27 s on 4 vCPUs (AMD EPYC)"}, {"method": "revPBE", "program": "our DFT code", "values": {"formation energy": 0.058}, "volume_above_measured_percent": 11.2, "vCPU_hours": 0.094, "longest_run": "Our DFT code, revPBE relaxation (3 atoms, 2,940 k-points, 5 steps): 53 s on 4 vCPUs (Intel Xeon)"}, {"method": "RPBE", "program": "our DFT code", "values": {"formation energy": 0.108}, "volume_above_measured_percent": 12.4, "vCPU_hours": 0.062, "longest_run": "Our DFT code, RPBE relaxation (3 atoms, 2,940 k-points, 5 steps): 26 s on 4 vCPUs (AMD EPYC)", "notes_on_the_results": {"notes": ["Its formation energy is from fcc Pt (space group Fm-3m) and fcc Hg (space group Fm-3m, not its usual form)."]}}], "GGAs with dispersion forces": [{"method": "BEEF-vdW", "program": "VASP 6.6.1", "values": {"formation energy": 0.112}, "volume_above_measured_percent": 13.0, "notes_on_the_results": {"notes": ["Its formation energy is from fcc Pt (space group Fm-3m, ferromagnetic in BEEF-vdW, unlike the real metal) and fcc Hg (space group Fm-3m, not its usual form; BEEF-vdW hardly binds mercury, so this is a much expanded insulator, and not the metal)."]}}, {"method": "optB86b-vdW", "program": "VASP 6.6.1", "values": {"formation energy": -0.036}, "volume_above_measured_percent": 5.0}, {"method": "optB88-vdW", "program": "VASP 6.6.1", "values": {"formation energy": -0.012}, "volume_above_measured_percent": 8.0}, {"method": "PBE+D3", "program": "our DFT code", "values": {"formation energy": -0.03}, "volume_above_measured_percent": 4.1, "vCPU_hours": 0.079, "longest_run": "Our DFT code, PBE+D3 relaxation (3 atoms, 3,000 k-points, 5 steps): 26 s on 4 vCPUs (AMD EPYC)"}, {"method": "rev-vdW-DF2", "program": "VASP 6.6.1", "values": {"formation energy": -0.031}, "volume_above_measured_percent": 5.6}, {"method": "revPBE+D3", "program": "our DFT code", "values": {"formation energy": 0.029}, "volume_above_measured_percent": 2.7, "vCPU_hours": 0.092, "longest_run": "Our DFT code, revPBE+D3 relaxation (3 atoms, 3,168 k-points, 5 steps): 30 s on 4 vCPUs (AMD EPYC)"}, {"method": "rVV10", "program": "VASP 6.6.1", "values": {"formation energy": -0.004}, "volume_above_measured_percent": 11.2}, {"method": "vdW-DF-cx", "program": "VASP 6.6.1", "values": {"formation energy": -0.05}, "volume_above_measured_percent": 3.0}, {"method": "vdW-DF2", "program": "VASP 6.6.1", "values": {"formation energy": 0.17}, "volume_above_measured_percent": 23.7, "notes_on_the_results": {"notes": ["Its formation energy is from fcc Pt (space group Fm-3m) and fcc Hg (space group Fm-3m, not its usual form)."]}}, {"method": "vdW-DF3-opt2", "program": "VASP 6.6.1", "values": {"formation energy": -0.034}, "volume_above_measured_percent": 5.1}], "meta-GGAs": [{"method": "LAK", "program": "VASP 6.6.1", "values": {"formation energy": 0.16}, "volume_above_measured_percent": 15.2, "notes_on_the_results": {"notes": ["Its formation energy is from fcc Pt (space group Fm-3m, ferromagnetic in LAK, unlike the real metal) and fcc Hg (space group Fm-3m, not its usual form)."]}}, {"method": "MS2", "program": "VASP 6.6.1", "values": {"formation energy": -0.119}, "volume_above_measured_percent": 1.5}, {"method": "OFR2", "program": "VASP 6.6.1", "notes": ["In our tests this functional took one or more elements, which it isn't run on, to energies that seem too low by over 0.1 eV per atom. A compound could do the same."], "values": {"formation energy": -0.106}, "volume_above_measured_percent": 2.7}, {"method": "revTPSS", "program": "VASP 6.6.1", "notes": ["In our tests this functional took one or more elements, which it isn't run on, to energies that seem too low by over 0.1 eV per atom. A compound could do the same."], "values": {"formation energy": -0.081}, "volume_above_measured_percent": 2.3}, {"method": "r²SCAN", "program": "our DFT code", "values": {"formation energy": -0.109, "cohesive energy": 2.31}, "volume_above_measured_percent": 4.7, "vCPU_hours": 0.18, "longest_run": "Our DFT code, r²SCAN relaxation (3 atoms, 576 k-points, 5 steps): 39 s on 4 vCPUs (Intel Xeon)"}, {"method": "r²SCAN", "program": "VASP 6.6.1", "values": {"formation energy": -0.108, "cohesive energy": 2.3}, "volume_above_measured_percent": 4.7}, {"method": "r²SCAN+D3", "program": "our DFT code", "values": {"formation energy": -0.092}, "volume_above_measured_percent": 3.0, "vCPU_hours": 0.11, "longest_run": "Our DFT code, r²SCAN+D3 relaxation (3 atoms, 576 k-points, 5 steps): 15 s on 4 vCPUs (AMD EPYC)"}, {"method": "r²SCAN+D4", "program": "our DFT code", "values": {"formation energy": -0.103}, "volume_above_measured_percent": 3.5, "vCPU_hours": 0.19, "longest_run": "Our DFT code, r²SCAN+D4 relaxation (3 atoms, 576 k-points, 5 steps): 44 s on 4 vCPUs (Intel Xeon)"}, {"method": "r²SCAN+rVV10", "program": "our DFT code", "values": {"formation energy": -0.096, "cohesive energy": 2.63}, "volume_above_measured_percent": 2.7, "vCPU_hours": 0.21, "longest_run": "Our DFT code, r²SCAN+rVV10 single point with density of states (3 atoms, 2,662 k-points): 25 s on 4 vCPUs (Intel Xeon)"}, {"method": "SCAN", "program": "VASP 6.6.1", "values": {"formation energy": -0.067}, "volume_above_measured_percent": 2.6, "notes_on_the_results": {"notes": ["Its formation energy is from fcc Pt (space group Fm-3m, ferromagnetic in SCAN, unlike the real metal) and simple cubic Hg (space group Pm-3m; SCAN puts this form 1 meV per atom lower than α-Hg)."]}}, {"method": "r²SCAN+rVV10, corrected for spin–orbit coupling", "program": "our DFT code", "structure_from": "r²SCAN+rVV10", "spin_orbit_shift_from": {"formation energy": "r²SCAN+rVV10+SOC in our DFT code"}, "values": {"formation energy": -0.107}, "vCPU_hours": 0.17, "longest_run": "Our DFT code, r²SCAN+rVV10+SOC single point with density of states (3 atoms, 2,662 k-points): 38 s on 16 vCPUs (Intel Xeon)"}, {"method": "r²SCAN, corrected for spin–orbit coupling", "program": "our DFT code", "structure_from": "r²SCAN", "spin_orbit_shift_from": {"formation energy": "r²SCAN+SOC in our DFT code"}, "values": {"formation energy": -0.122}, "vCPU_hours": 0.15, "longest_run": "Our DFT code, r²SCAN+SOC single point with density of states (3 atoms, 2,000 k-points): 34 s on 16 vCPUs (Intel Xeon)"}], "hybrid functionals": [{"method": "B3LYP", "program": "our DFT code", "values": {"formation energy": -0.026}, "volume_above_measured_percent": 12.3, "vCPU_hours": 2.7, "longest_run": "Our DFT code, B3LYP single point (3 atoms, 539 k-points, spin-polarised): 3.9 min on 16 vCPUs (Intel Xeon)", "notes_on_the_results": {"notes": ["Its formation energy is from fcc Pt (space group Fm-3m, ferromagnetic in the lowest state that our search found in B3LYP, unlike the real metal) and solid Hg (space group R-3m)."]}}, {"method": "HSE06", "program": "our DFT code", "values": {"formation energy": -0.203}, "volume_above_measured_percent": 4.6, "vCPU_hours": 2.1, "longest_run": "Our DFT code, HSE06 relaxation (3 atoms, 539 k-points, 4 steps): 4.7 min on 16 vCPUs (Intel Xeon)", "notes_on_the_results": {"notes": ["Its formation energy is from fcc Pt (space group Fm-3m, ferromagnetic in the lowest state that our search found in HSE06, unlike the real metal; the moments lower it by about 40 meV per atom) and solid Hg (space group R-3m)."]}}, {"method": "HSE06+D3", "program": "our DFT code", "values": {"formation energy": -0.135}, "volume_above_measured_percent": -0.3, "vCPU_hours": 1.3, "longest_run": "Our DFT code, HSE06+D3 relaxation (3 atoms, 539 k-points, 5 steps): 2.2 min on 16 vCPUs (AMD EPYC)", "notes_on_the_results": {"notes": ["Its formation energy is from fcc Pt (space group Fm-3m, ferromagnetic in the lowest state that our search found in HSE06+D3, unlike the real metal; the moments lower it by about 40 meV per atom) and solid Hg (space group R-3m)."]}}, {"method": "HSEsol", "program": "our DFT code", "values": {"formation energy": -0.215}, "volume_above_measured_percent": 1.0, "vCPU_hours": 1.6, "longest_run": "Our DFT code, HSEsol relaxation (3 atoms, 539 k-points, 5 steps): 2.5 min on 16 vCPUs (Intel Xeon)", "notes_on_the_results": {"notes": ["Its formation energy is from fcc Pt (space group Fm-3m, ferromagnetic in the lowest state that our search found in HSEsol, unlike the real metal) and solid Hg (space group R-3m)."]}}, {"method": "PBE0", "program": "our DFT code", "values": {"formation energy": -0.207}, "volume_above_measured_percent": 4.6, "vCPU_hours": 1.4, "longest_run": "Our DFT code, PBE0 relaxation (3 atoms, 539 k-points, 4 steps): 2.6 min on 16 vCPUs (AMD EPYC)", "notes_on_the_results": {"notes": ["Its formation energy is from fcc Pt (space group Fm-3m, ferromagnetic in the lowest state that our search found in PBE0, unlike the real metal) and bcc Hg (space group Im-3m; PBE0 puts this form 18 meV per atom lower than α-Hg)."]}}, {"method": "r²SCAN0", "program": "our DFT code", "values": {"formation energy": -0.21}, "volume_above_measured_percent": 2.8, "vCPU_hours": 2.0, "longest_run": "Our DFT code, r²SCAN0 single point (3 atoms, 539 k-points, spin-polarised): 2.8 min on 16 vCPUs (Intel Xeon)", "notes_on_the_results": {"notes": ["Its formation energy is from fcc Pt (space group Fm-3m, ferromagnetic in the lowest state that our search found in r²SCAN0, unlike the real metal) and bcc Hg (space group Im-3m; r²SCAN0 puts this form 18 meV per atom lower than α-Hg)."]}}, {"method": "r²SCANh", "program": "our DFT code", "values": {"formation energy": -0.15}, "volume_above_measured_percent": 3.8, "vCPU_hours": 1.2, "longest_run": "Our DFT code, r²SCANh relaxation (3 atoms, 539 k-points, 5 steps): 83 s on 16 vCPUs (AMD EPYC)", "notes_on_the_results": {"notes": ["Its formation energy is from fcc Pt (space group Fm-3m, ferromagnetic in the lowest state that our search found in r²SCANh, unlike the real metal) and bcc Hg (space group Im-3m; r²SCANh puts this form 12 meV per atom lower than α-Hg)."]}}, {"method": "HSE06, corrected for spin–orbit coupling", "program": "our DFT code", "structure_from": "HSE06", "spin_orbit_shift_from": {"formation energy": "r²SCAN+SOC in our DFT code"}, "values": {"formation energy": -0.216}, "vCPU_hours": 0.17, "longest_run": "Our DFT code, r²SCAN+SOC single point with density of states (3 atoms, 2,000 k-points): 38 s on 16 vCPUs (Intel Xeon)", "notes_on_the_results": {"notes": ["Its formation energy is from fcc Pt (space group Fm-3m, ferromagnetic in the lowest state that our search found in HSE06, unlike the real metal; the moments lower it by about 40 meV per atom) and solid Hg (space group R-3m)."]}}]}}